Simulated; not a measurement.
{"formula": "Cs2BeGeSe4", "space_group": "Fddd", "property": "orbital make-up of the electronic states", "method": {"name": "r²SCAN+rVV10, with Löwdin's projections of the states", "program": "our DFT code", "known_error": "In our tests on 61 crystals, our DFT code and VASP agreed within 0.05 eV on a centre and 1 point on a share nine times in ten, but another choice of orbitals often changes a share by 10 to 60% of itself, and typically moves a centre by 0.1 eV, or by 0.3 for an early metal's d and 0.7 for a metal's p."}, "notes": ["Our DFT code projects the states on free atoms' orbitals, made orthogonal by Löwdin's method, and our own script averages over energy, so counts and shares are approximate.", "A shell's centre is the mean energy of the middle 80% of its filled states, over all its element's atoms, and its marks are the means around their 10% and 90% points. Its count includes its share of the bonds, so a formally empty shell has one too.", "Energies are from the valence-band top, and states are counted down to −17 eV. A shell may have gaps between its marks, so its centre is a mean and needn't be a level. Weight in a distant band can pull a mark far out, and the centre too.", "The shares of the highest filled and the lowest empty state are means over any states that are degenerate with them. Those within 0.3 eV can differ, since a flatter band nearby can outweigh that state.", "The rest of the states lies in shells that aren't named, such as most elements' outer s, or in no orbital, as between the atoms. Most metals' empty p shells aren't projected on, so their neighbours' counts and shares take in part of that weight.", "The empty d shell of Cs isn't projected on, so the other atoms' shares take in part of that weight.", "These states are calculated without spin–orbit coupling, which would split Cs 5p and Se 4p.", "The remaining notes are on the crystal's structure and ground state.", "The gap in r²SCAN+rVV10 is typically 20 to 30% too narrow, by our tests."], "structure": {"origin_choice": 2, "cell": {"a": 5.926, "b": 13.652, "c": 25.255}, "sites": [["Cs", "16g", 0.125, 0.125, 0.3039], ["Be", "8a", 0.125, 0.125, 0.125], ["Ge", "8b", 0.125, 0.125, 0.625], ["Se", "32h", 0.1162, 0.2846, 0.4255]], "relaxed_in": "r²SCAN+rVV10", "starting_structure": "a calculated one from the Alexandria database"}, "values": {"filled_shells": {"Cs 5p": {"electrons_per_atom": 6.0, "centre_eV": -8.04, "lower_mark_eV": -8.2, "upper_mark_eV": -7.8}, "Ge 4s": {"electrons_per_atom": 1.2, "centre_eV": -9.15, "lower_mark_eV": -13.7, "upper_mark_eV": -6.9}, "Ge 4p": {"electrons_per_atom": 2.2, "centre_eV": null, "lower_mark_eV": null, "upper_mark_eV": -2.6}, "Se 4p": {"electrons_per_atom": 4.7, "centre_eV": -1.72, "lower_mark_eV": -4.4, "upper_mark_eV": -0.3}}, "shares_within_0.3_eV_of_the_valence_band_top_percent": {"Se 4p": 97, "the rest": 3}, "shares_within_0.3_eV_of_the_conduction_band_bottom_percent": {"Se 4p": 47, "Ge 4s": 33, "the rest": 20}, "shares_of_the_highest_filled_state_percent": {"Se 4p": 99, "the rest": 1}, "shares_of_the_lowest_empty_state_percent": {"Se 4p": 43, "Ge 4s": 33, "the rest": 24}}, "ground_state": {"method": "r²SCAN+rVV10", "program": "our DFT code", "energy_above_hull_meV_per_atom": 7, "magnetic_order": "none"}, "notes_on_the_results": {"notes": ["Part of Ge 4p lies far down, among the s bands, which pull its lower mark down to −12.3 eV, and can pull its centre too, which comes out at −5.34 eV, so neither is given as a value.", "The highest energy at which Cs 5p holds most of the states is −7.84 eV, and the next band begins 0.50 eV above that."]}, "run_times": {"this_property": ["Our DFT code, r²SCAN+rVV10 single point with density of states (16 atoms, 5×5×5 k-mesh, 11×11×11 k-mesh for the density of states): 51 s on 16 vCPUs (AMD EPYC)."]}}